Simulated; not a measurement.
{"formula": "Pt6InBi", "space_group": "P4/mmm", "property": "optical response and colour of a metal", "method": {"name": "r²SCAN", "program": "dft", "known_error": "In our tests on 21 metals, its reflectance near 633 nm missed the measured one by 4 percentage points in the median, but by 19 to 28 in copper, TiN and AuAl₂, and in an earlier test by 38 in VN."}, "notes": ["The spectrum is that of independent particles, without local fields or spin–orbit coupling. The free electrons' damping isn't calculated, but taken as 0.1 eV. The transitions between bands are smeared by 0.1 eV, and their lifetimes, which would smooth peaks and dips, are left out.", "A reflectance is a flat surface's at normal incidence, and the colour is that of its mirror reflection in daylight. They and ε are means over polarisations. The film is free-standing and has that mean ε, and the sunlight is AM1.5G. The sphere is far smaller than the wavelength, and a value for a range is a mean over photon energy. The dip is the lowest clear local minimum from 390 to 750 nm, and its place is only rough.", "The lowest plasmon is taken as the first energy at which ε₁ rises through zero with an ε₂ under 2, or under 5 if that zero is sharp. The strongest peak of energy loss can lie far higher. Over 8 eV ε₁ often grazes zero, so the plasmon can be many eV wide, and another zero could have counted. Its energy hasn't been tested against measurement."], "values": {"unscreened_plasma_energy_of_free_electrons_eV": 2.22, "least_unscreened_plasma_energy_over_polarisations_eV": 2.12, "polarisation_of_plasmon_and_onset": "none, as they are those of the mean ε", "lowest_plasmon_eV": 21.71, "interband_onset_eV": null, "reflectance_percent": {"450 nm": 63, "550 nm": 59, "633 nm": 63, "650 nm": 63}, "permittivity_at_633_nm": {"ε1": 3.2, "ε2": 39}, "dip_in_reflectance": {"wavelength_nm": 550, "reflectance_percent": 59}, "interband_ε2": {"0.5 eV": 18, "0.75 eV": 23, "1 eV": 29, "1.25 eV": 33, "1.5 eV": 38, "2 eV": 37, "3 eV": 21, "5 eV": 7.4}, "colour_CIELAB": {"L*": 82, "a*": 1, "b*": -2, "C*": 2}, "sunlight_absorbed_by_an_opaque_piece_percent": 40, "daylight_through_a_10_nm_film_percent": 12, "width_of_hyperbolic_range_eV": 0.0, "absorption_of_a_small_sphere_in_water_um2_per_um3": {"400 to 700 nm": 8.9, "700 to 1350 nm": 2.1}, "mean_interband_ε2_from_800_to_2500_nm": 28}, "structure": {"cell": {"a": 4.065, "c": 8.162}, "sites": [["Pt", "1a", 0, 0, 0], ["Pt", "1b", 0, 0, 0.5], ["Pt", "4i", 0, 0.5, 0.2415], ["In", "1c", 0.5, 0.5, 0], ["Bi", "1d", 0.5, 0.5, 0.5]], "relaxed_in": "r²SCAN", "starting_structure": "a calculated one from the Alexandria database"}, "ground_state": {"method": "r²SCAN", "program": "dft", "energy_above_hull_meV_per_atom": 44, "magnetic_order": "none"}, "notes_on_the_results": {"notes": ["The free electrons' plasma energy is 2.22 eV (2.3 across c and 2.1 along c). The mean ε₁ first rises through zero at 0.29 eV, but with an ε₂ of 28 that is too damped to count as a plasmon. The lowest zero that is sharp, or has little loss, is the plasmon at 21.71 eV.", "Up to 8 eV, the mean ε₂ of the transitions between bands has a local peak of 51 at 1.7 eV. It is already over 1 at 0.3 eV, the lowest energy that is looked at, so no onset is given. A clear window, in which it stays under 1 just above the plasmon, is looked for only where the plasmon lies under 5 eV.", "At 633 nm, depending on the polarisation, it reflects 64% across c and 61% along c, a contrast of 3 points.", "The absorption of a small sphere of it in water has no strong, clear peak between 0.5 and 5 eV, but rises to 64 μm² per μm³ by 5 eV. The sphere's plasmon needs ε₁ near −3.5 and a small ε₂.", "From 2.40 eV to 2.51 eV, ε₁ is negative for one polarisation and positive for another. But to count as hyperbolic it has to be larger in size than ε₂ in both, and no such range is 0.05 eV wide. Within that stretch it comes nearest at 2.45 eV, where ε is −2.5 + 32i across c and 2.4 + 37i along c."]}, "run_times": {"this_property": ["r²SCAN single point with independent-particle optics (8 atoms, 432 k-points, 141 bands, k·p interpolation between the k-points): 96 s on 4 vCPUs (AMD EPYC)."]}}